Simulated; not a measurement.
{"formula": "OsBr4", "space_group": "Pbca", "property": "surface energy and band edges", "of": {"face": "(0 1 1)", "termination": "Br (out of OsBr3), with Br (out of OsBr3) at 1.18 Å, OsBr2 (out of OsBr3) at 2.25 Å, Br at 2.41 Å, OsBr2 (out of OsBr3) at 3.36 Å and Br at 3.60 Å beneath it as cut"}, "method": {"name": "r²SCAN+rVV10 on a slab, with HSE06 for the band edges that are marked so", "program": "dft", "known_error": "Magnets with a gap are untested, and on ten faces of other crystals ionisation energies were on average 0.8 eV too low in r²SCAN and 0.4 eV off in HSE06, and up to 1.7 and 1.1 too low."}, "notes": ["The slab was started in the crystal's magnetic order, and no other was tried at the face.", "Layers, chains or molecules can stay where the learned potential left them, with forces under the limit, so the outer atoms' moves are unsure.", "The moments are sizes, for each element's outermost atoms, however deep those lie. Each is within a sphere whose radius is about 0.4 of its atom's shortest bond, so a change in that bond at the face changes the value by that alone.", "The cut isn't flat, but goes round some atoms.", "The cut breaks no bond between nearest neighbours.", "The slab's atoms weren't shaken in DFT, so any distortion that orders the orbitals at the face may have been missed. In our tests with a U on six faces whose ions have a choice of orbitals, shaking lowered two surface energies, by 12 and 23%.", "The slab is bare and stoichiometric. A learned potential (PET-OMat) chose its cut and starting positions, from which r²SCAN+rVV10 relaxed it, with its middle held. A reconstruction may have been missed.", "The remaining notes are on the crystal's structure and ground state.", "A real form can lie above another if it is made at high pressure or temperature. DFT can also misrank two forms, as r²SCAN puts rutile above anatase, and hcp Co above bcc.", "The ground state's band edges weren't searched for again with spin–orbit coupling, so its gap with that may be too wide. The ground state's two gaps alone don't show whether spin–orbit coupling has inverted the bands.", "Without a U, the gap in r²SCAN+rVV10 of a compound with moments on an open d shell can be several times too narrow.", "The magnetic orders were compared without spin–orbit coupling, which is strong on Os, and can change which is lowest.", "r²SCAN+rVV10 can choose the wrong magnetic order, or give one to a crystal that really has none."], "caution": "Some of these results are doubtful; see the notes after them.", "structure": {"cell": {"a": 6.308, "b": 12.013, "c": 14.589}, "sites": [["Os", "8c", 0.0887, 0.1318, 0.1819], ["Br", "8c", 0.0583, 0.7539, 0.4294], ["Br", "8c", 0.0749, 0.7447, 0.1889], ["Br", "8c", 0.2364, 0.5146, 0.3096], ["Br", "8c", 0.2457, 0.0075, 0.0693]], "relaxed_in": "r²SCAN+rVV10", "starting_structure": "a calculated one from the Materials Project", "slab": {"atoms": 120, "thickness_A": 27.8, "surface_cell": {"a": 6.31, "b": 18.9, "gamma": 90.0}}}, "values": {"surface_energy_J_per_m2": 0.17, "ionisation_energy_eV": 6.04, "electron_affinity_eV": 5.86, "ionisation_energy_hse06_eV": 6.53, "electron_affinity_hse06_eV": 5.57, "gap_at_face_eV": 0.18, "tensile_surface_stress_averaged_over_directions_N_per_m": 0.0, "outer_atoms_move_out_from_slab_middle_A": {"Br": 0.03}, "moment_within_spheres_of_topmost_atoms_μB": {"Os": 1.11}, "their_moment_within_spheres_in_the_crystal_μB": {"Os": 1.07}}, "ground_state": {"method": "r²SCAN+rVV10", "program": "dft", "energy_above_hull_meV_per_atom": 32, "magnetic_order": "antiferromagnetic"}, "notes_on_the_results": {"notes": ["The values leave out spin–orbit coupling, which takes the crystal's gap from 0.18 to 0.17 eV, and can move both band edges. If it inverts the bands, the real face may have states that cross the gap.", "Another cut of this face gives 0.17 J/m².", "The remaining notes are on the crystal's structure and ground state.", "The crystal lies 32 meV per atom above another structure of this formula, one built by analogy with a form of OsCl₄, in space group Cmmm.", "By the formula's charges, its Os has four 5d electrons, and in an octahedron spin–orbit coupling usually leaves such an ion with no moment (J = 0). So the real crystal may well have no moments on Os, and no order of them. In our tests K₂OsBr₆ and Ba₂YIrO₆ kept their moments even with the coupling, though both are really non-magnetic (Warzanowski et al., doi:10.1103/PhysRevB.108.125120, 2023; and Hammerath et al., arXiv:1707.06027, 2017)."]}, "run_times": {"this_property": ["The learned potential PET-OMat, first guess at the structure, which DFT may not use (40 atoms): 11 s on 4 vCPUs (Intel Xeon).", "The learned potential PET-OMat, screening and relaxations of candidate slabs, 5 runs: from 58 s (at most 96 atoms, 1 face) to 9.7 min (at most 200 atoms, 5 faces) on 16 vCPUs, summing to 21 min.", "r²SCAN+rVV10 relaxation in a fixed cell, 10 runs (spin-polarised, cell with vacuum): from 55 s (40 atoms, 8 k-points, 5 steps) to 10 min (80 atoms, 8 k-points, 8 steps) on 16 vCPUs, summing to 37 min.", "r²SCAN+rVV10 relaxation in a fixed cell (120 atoms, 8 k-points, spin-polarised, cell with vacuum, 4 steps): 4.3 min on 32 vCPUs (AMD EPYC).", "r²SCAN+rVV10 single point, 19 runs (spin-polarised): from 21 s (40 atoms, 6 k-points, cell with vacuum) to 20 min (120 atoms, 10 k-points, cell with vacuum) on 16 vCPUs, summing to 64 min.", "r²SCAN+rVV10 single point with band energies, 7 runs (spin-polarised): from 14 s (40 atoms, 8 k-points, bands at 1 k-point) to 15 min (120 atoms, 10 k-points, bands at 11 k-points, cell with vacuum) on 16 vCPUs, summing to 41 min.", "HSE06 single point with band energies, 5 runs (40 atoms, 6 k-points, spin-polarised): from 62 s (bands at 1 k-point) to 2.7 min (bands at 8 k-points) on 32 vCPUs, summing to 9.1 min.", "PBEsol+U single point, 2 runs (40 atoms, 4 k-points, spin-polarised): 18 to 40 s each on 4 vCPUs (AMD EPYC).", "PBEsol+U search for the lowest filling of the orbitals (40 atoms, 4 k-points, spin-polarised, light settings): 7.1 min on 4 vCPUs (AMD EPYC).", "HSE06 single point, 5 runs (spin-polarised, cell with vacuum): from 5.3 min (40 atoms, 6 k-points) to 25 min (40 atoms, 8 k-points) on 16 vCPUs, summing to 72 min.", "Together these used 70 vCPU-hours.", "These runs were for 5 cuts of its faces together."]}}